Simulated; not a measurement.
{"formula": "YSc2Al9", "space_group": "P4/mmm", "property": "optical response and colour of a metal", "method": {"name": "r²SCAN", "program": "dft", "known_error": "In our tests on 21 metals, its reflectance near 633 nm missed the measured one by 4 percentage points in the median, but by 19 to 28 in copper, TiN and AuAl₂, and in an earlier test by 38 in VN."}, "notes": ["The spectrum is that of independent particles, without local fields or spin–orbit coupling. The free electrons' damping isn't calculated, but taken as 0.1 eV. The transitions between bands are smeared by 0.1 eV, and their lifetimes, which would smooth peaks and dips, are left out.", "A reflectance is a flat surface's at normal incidence, and the colour is that of its mirror reflection in daylight. They and ε are means over polarisations. The film is free-standing and has that mean ε, and the sunlight is AM1.5G. The sphere is far smaller than the wavelength, and a value for a range is a mean over photon energy.", "The lowest plasmon is taken as the first energy at which ε₁ rises through zero with an ε₂ under 2, or under 5 if that zero is sharp. The strongest peak of energy loss can lie far higher. Over 8 eV ε₁ often grazes zero, so the plasmon can be many eV wide, and another zero could have counted. Its energy hasn't been tested against measurement."], "values": {"unscreened_plasma_energy_of_free_electrons_eV": 5.73, "least_unscreened_plasma_energy_over_polarisations_eV": 5.64, "polarisation_of_plasmon_and_onset": "none, as they are those of the mean ε", "lowest_plasmon_eV": 15.34, "interband_onset_eV": null, "reflectance_percent": {"450 nm": 63, "550 nm": 64, "633 nm": 59, "650 nm": 59}, "permittivity_at_633_nm": {"ε1": 9.7, "ε2": 35}, "interband_ε2": {"0.5 eV": 6.4, "0.75 eV": 9.0, "1 eV": 14, "1.25 eV": 16, "1.5 eV": 17, "2 eV": 35, "3 eV": 20, "5 eV": 11}, "colour_CIELAB": {"L*": 83, "a*": -2, "b*": 0, "C*": 2}, "sunlight_absorbed_by_an_opaque_piece_percent": 40, "daylight_through_a_10_nm_film_percent": 12, "width_of_hyperbolic_range_eV": 0.0, "absorption_of_a_small_sphere_in_water_um2_per_um3": {"400 to 700 nm": 9.5, "700 to 1350 nm": 5.2}, "mean_interband_ε2_from_800_to_2500_nm": 13}, "structure": {"cell": {"a": 4.143, "c": 12.409}, "sites": [["Y", "1a", 0, 0, 0], ["Sc", "2g", 0, 0, 0.3369], ["Al", "1c", 0.5, 0.5, 0], ["Al", "2e", 0, 0.5, 0.5], ["Al", "2h", 0.5, 0.5, 0.3361], ["Al", "4i", 0, 0.5, 0.1742]], "relaxed_in": "r²SCAN", "starting_structure": "a calculated one from the Alexandria database"}, "ground_state": {"method": "r²SCAN", "program": "dft", "energy_above_hull_meV_per_atom": 15, "magnetic_order": "none"}, "notes_on_the_results": {"notes": ["The free electrons' plasma energy is 5.73 eV (5.8 across c and 5.6 along c). The mean ε₁ first rises through zero at 1.09 eV, but with an ε₂ of 18 that is too damped to count as a plasmon. The lowest zero that is sharp, or has little loss, is the plasmon at 15.34 eV.", "Up to 8 eV, the mean ε₂ of the transitions between bands has a local peak of 37 at 2.1 eV. It is already over 1 at 0.3 eV, the lowest energy that is looked at, so no onset is given. A clear window, in which it stays under 1 just above the plasmon, is looked for only where the plasmon lies under 5 eV.", "Between 0.5 and 5 eV, a small sphere of it in water absorbs with its most prominent peak at 1.10 eV, where its cross-section for each volume is 6.3 μm² per μm³ and ε is 0.10 + 18i for the polarisation that absorbs most. By 5 eV that cross-section has risen further, to 46. The sphere's plasmon needs ε₁ near −3.5 and a small ε₂."]}, "run_times": {"this_property": ["r²SCAN single point with independent-particle optics (12 atoms, 288 k-points, 111 bands, k·p interpolation between the k-points): 92 s on 4 vCPUs (AMD EPYC)."]}}